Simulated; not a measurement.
{"formula": "HfZr3Cu2", "space_group": "P4mm", "property": "electric field gradients and quadrupole couplings", "method": {"name": "r²SCAN", "program": "dft", "known_error": "In our tests on 74 crystals, 83 quadrupole couplings of various elements lay typically 10% from the measured ones, and within 25% four times in five, though small ones can be far off."}, "notes": ["The gradients are for atoms at rest. Vzz is the tensor's principal value of largest size. A coupling is the size of eQVzz/h, for the isotope's tabulated quadrupole moment Q (Stone, IAEA, INDC(NDS)-0833, 2021). A site's number counts its element's sites in the structure's order.", "Spin–orbit coupling is left out, which can move the gradients at and beside Hf. In our tests it moved some heavy elements' by next to nothing, and Bi's in Bi₂Se₃ by over half."], "caution": "Some of these results are doubtful; see the notes after them.", "structure": {"cell": {"a": 3.203, "c": 11.184}, "sites": [["Hf", "1a", 0, 0, 0], ["Zr", "1a", 0, 0, 0.3062], ["Zr", "1b", 0.5, 0.5, 0.4999], ["Zr", "1b", 0.5, 0.5, 0.8109], ["Cu", "1a", 0, 0, 0.6537], ["Cu", "1b", 0.5, 0.5, 0.1458]], "relaxed_in": "r²SCAN", "starting_structure": "a calculated one, made by putting other elements into a structure from the Materials Project or the Crystallography Open Database and relaxing it with the learned potential PET-OMat"}, "values": {"sites": {"Hf": {"Vzz_1e21_V_per_m2": 2.21, "asymmetry": 0.0, "isotope": "177Hf", "quadrupole_coupling_size_MHz": 180, "highest_NQR_line_MHz": 38.5}, "Zr1": {"Vzz_1e21_V_per_m2": -1.73, "asymmetry": 0.0, "isotope": "91Zr", "quadrupole_coupling_size_MHz": 7.35, "highest_NQR_line_MHz": 2.21}, "Zr2": {"Vzz_1e21_V_per_m2": -1.38, "asymmetry": 0.0, "isotope": "91Zr", "quadrupole_coupling_size_MHz": 5.89, "highest_NQR_line_MHz": 1.77}, "Zr3": {"Vzz_1e21_V_per_m2": -0.92, "asymmetry": 0.0, "isotope": "91Zr", "quadrupole_coupling_size_MHz": 3.93, "highest_NQR_line_MHz": 1.18}, "Cu1": {"Vzz_1e21_V_per_m2": -3.34, "asymmetry": 0.0, "Vzz_axis": "along c", "isotope": "63Cu", "quadrupole_coupling_size_MHz": 17.8, "highest_NQR_line_MHz": 8.88}, "Cu2": {"Vzz_1e21_V_per_m2": -3.49, "asymmetry": 0.0, "Vzz_axis": "along c", "isotope": "63Cu", "quadrupole_coupling_size_MHz": 18.6, "highest_NQR_line_MHz": 9.29}}}, "ground_state": {"method": "r²SCAN", "program": "dft", "energy_above_hull_meV_per_atom": 0, "magnetic_order": "none"}, "notes_on_the_results": {"notes": ["By Löwdin's projections, Cu1's d orbitals hold 9.68 electrons, and dxy + dx²−y² − (dxz + dyz)/2 − dz² is −0.02, with z along the axis of Vzz; Cu2's d orbitals hold 9.66 electrons, and dxy + dx²−y² − (dxz + dyz)/2 − dz² is −0.02, with z along the axis of Vzz. These counts move charge from anions to cations, so they compare only between sites with like neighbours, and to about 0.03 electron. A positive imbalance makes Vzz more positive, but uneven p orbitals, which aren't counted, often outweigh it.", "At Hf, Zr1, Zr2 and Zr3, a coarser mesh of k-points may change the gradient by up to a quarter, or by 0.04 × 10²¹ V/m² where it is small."]}, "run_times": {"this_property": ["r²SCAN single point with electric field gradients (6 atoms, 3,240 k-points): 31 s on 16 vCPUs (AMD EPYC).", "r²SCAN single point with electric field gradients (6 atoms, 1,568 k-points): 54 s on 4 vCPUs (AMD EPYC).", "r²SCAN single point (6 atoms, 726 k-points): 36 s on 4 vCPUs (AMD EPYC).", "Together these used 14 vCPU-minutes."]}}